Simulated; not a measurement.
{"formula": "CsKMnCl4", "space_group": "P2_1/m", "property": "magnetic ground state among collinear orders", "method": {"name": "r²SCAN+U+rVV10 (U = 1.7 eV on Mn)", "program": "dft", "known_error": "On oxides and halides with a U in our tests, it told rightly whether a magnet has a net moment or is an antiferromagnet in 158 of 184, missed measured ordered moments by 0.3 μB on average, and gave an order to 10 of 11 that really have none. Its competing phases and elements may have used any of our builds. Put on one zero, their energies agreed within 0.13 meV per atom in nine of ten, but about one magnetic run in fifty ended in another state."}, "notes": ["The moments are spins alone, and a site's is that within a sphere whose radius is about 0.4 of its atom's shortest bond.", "A label such as Cl1 counts that element's sites, in the structure's order.", "In our tests on five chlorides and bromides, the gap in r²SCAN with a U was up to 1.5 eV too narrow."], "caution": "Some of these results are doubtful; see the notes after them.", "values": {"magnetic_order": "antiferromagnetic", "kind_of_order_is_decided_in_this_method": true, "net_moment_μB_per_formula_unit": 0.0, "site_moments_μB": {"Mn": [4.27, -4.27], "Cl1": [0.04, -0.04], "Cl2": [0.04, -0.04], "Cl3": [0.04, -0.04]}, "list_of_orders": [{"order": "spins opposed in half of the Mn–Mn pairs at 5.86 Å, half at 6.39 Å and none at 6.45 Å", "energy_meV_per_magnetic_atom": -0.6}, {"order": "the ground state's order (spins opposed in all of the Mn–Mn pairs at 5.86 Å, all at 6.39 Å and none at 6.45 Å)", "energy_meV_per_magnetic_atom": -0.6}, {"order": "spins opposed in half of the Mn–Mn pairs at 5.86 Å, half at 6.39 Å and all at 6.45 Å", "energy_meV_per_magnetic_atom": -0.6}, {"order": "spins opposed in all of the Mn–Mn pairs at 5.86 Å, none at 6.39 Å and none at 6.45 Å", "energy_meV_per_magnetic_atom": -0.5}, {"order": "parallel spins", "energy_meV_per_magnetic_atom": 0}]}, "structure": {"cell": {"a": 6.453, "b": 7.185, "c": 10.01, "beta": 113.35}, "sites": [["Cs", "2e", 0.1567, 0.25, 0.4061], ["K", "2e", 0.3124, 0.25, 0.9737], ["Mn", "2e", 0.6769, 0.25, 0.7873], ["Cl", "2e", 0.9046, 0.25, 0.6562], ["Cl", "2e", 0.877, 0.25, 0.0427], ["Cl", "4f", 0.5594, 0.4884, 0.2624]], "relaxed_in": "r²SCAN+U+rVV10 (U = 1.7 eV on Mn)", "starting_structure": "a calculated one from the Alexandria database"}, "ground_state": {"method": "r²SCAN+U+rVV10", "program": "dft", "energy_above_hull_meV_per_atom": 53}, "notes_on_the_results": {"notes": ["By their coarse meshes of k-points, the list's energies can be several meV off.", "The lowest orders that were compared lie within 1 meV per magnetic atom of each other, so in this method the crystal would order only below about 10 K, if at all, unless other pairs of spins couple more strongly.", "The crystal's relaxation moved far from the starting structure.", "Spins are opposed in all of the Mn–Mn pairs at 5.86 Å and in all at 6.39 Å. The spins form alternating (001) layers, 3.9 to 5.3 Å apart.", "This is the lowest state found from 15 collinear starts. The list's distances and energies, per Mn, are from rougher runs with fewer k-points, on the structure relaxed from parallel spins. With the full k-points, and relaxed only where that promised a gain, this state lies 0.6 meV per Mn below parallel spins. Relaxing this order promised next to no gain, so its structure is the one to which the parallel start relaxed. The order that is lowest in the list has no final run to set against this one, so the pattern of the opposed spins is in doubt. The list leaves out further states, from −0.3 up."]}}